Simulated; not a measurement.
{"formula": "MgGeN2", "space_group": "I-42d", "property": "electronic permittivity and Born charges", "method": {"name": "HSE06 perturbation theory, with the ions held, on the structure from r²SCAN", "program": "dft", "known_error": "In our tests of HSE06 on 19 crystals without moments, the electronic permittivity was typically 2% from the measured one, and at worst 35% too low."}, "notes": ["The indices and the reflectance, at normal incidence, hold well below the gap and above the vibrations, and the polarisability is by Clausius and Mossotti's relation. A single permittivity is a mean over directions, and the single index and the reflectance follow from the mean electronic permittivity. The principal indices are listed lowest first, and the birefringence is their spread.", "Tensors have x along a and y in the plane of a and b, and a Born tensor is that of the atom at its site's listed position, with a row for each direction of the field.", "The structure's stability wasn't tested in HSE06.", "The remaining notes are on the crystal's structure and ground state.", "The gap in r²SCAN is typically 20 to 30% too narrow, by our tests."], "structure": {"cell": {"a": 4.681, "c": 8.559}, "sites": [["Mg", "4a", 0, 0, 0], ["Ge", "4b", 0, 0, 0.5], ["N", "8d", 0.2889, 0.25, 0.125]], "relaxed_in": "r²SCAN", "starting_structure": "a calculated one from the Alexandria database"}, "values": {"electronic_permittivity": 4.55, "refractive_index": 2.13, "principal_refractive_indices": [2.11, 2.11, 2.181], "birefringence": 0.071, "reflectance_below_the_gap": 0.131, "electronic_polarisability_Å3_per_formula_unit": 6.07, "electronic_permittivity_tensor": [[4.45, 0, 0], [0, 4.45, 0], [0, 0, 4.76]], "born_charges_e": [{"site": "Mg", "mean": 1.95, "tensor": [[2.0, 0.13, 0], [-0.13, 2.0, 0], [0, 0, 1.85]]}, {"site": "Ge", "mean": 3.11, "tensor": [[2.97, -0.48, 0], [0.48, 2.97, 0], [0, 0, 3.37]]}, {"site": "N", "mean": -2.53, "tensor": [[-2.29, 0, 0], [0, -2.68, 0.57], [0, 0.55, -2.61]]}]}, "ground_state": {"method": "r²SCAN", "program": "dft", "energy_above_hull_meV_per_atom": 27, "magnetic_order": "none"}, "notes_on_the_results": {"notes": ["The remaining notes are on the crystal's structure and ground state.", "The crystal lies 27 meV per atom above another structure of this formula, one from the Materials Project in space group Pna2_1."]}, "run_times": {"this_property": ["HSE06 single point (8 atoms, 3×3×3 k-mesh): 6 s on 16 vCPUs (AMD EPYC).", "HSE06 DFPT permittivity and Born charges with their ground state (8 atoms, 3×3×3 k-mesh, 4×4×4 k-mesh for the field's response in a reduced basis, 8×8×8 k-mesh for the sum of the electric susceptibility, 3×3×3 k-mesh for the exact exchange in that response): 3.5 min on 16 vCPUs (AMD EPYC).", "Together these used 57 vCPU-minutes."]}}